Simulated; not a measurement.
{"property": "core-level binding energies and their shifts (XPS)", "surface": "amorphous HfO₂ with 6.7 OH per nm²", "species": "SiBr4 (silicon tetrabromide), after a reaction on the surface. It is split into Br3Si (bonded to the surface's O) and Br (bonded to the surface's Hf). Within the adsorbate 1 Br–Si bond opened. Within the slab 1 O–H bond opened and 1 O–H bond formed.", "structure_from": "r²SCAN+rVV10 in our DFT code relaxed it, after a search with a learned potential. That search was for the whole adsorbate and met this product on the way, so other products may lie lower, and the barrier to it wasn't calculated. In that functional it lies at -2.41 eV from the clean slab and the free adsorbate.", "series": ["Core levels of the products of the adsorption of the compounds SiX4 on amorphous HfO₂ with 6.7 OH per nm², changing the ligands"], "slab": "The slab was cut from a glass that the learned potential PET-MAD-S 1.6 quenched from the melt, and that r²SCAN+rVV10 relaxed to zero stress. Its lower part is held, and carries three split water molecules. That potential placed the water, and annealed the slab, and r²SCAN+rVV10 then chose among several forms. Here its cell has 63 O, 28 Hf, 14 H, Si and 4 Br in all, on 1.19 nm², which makes 0.84 of the added species per nm². This is one patch of 1.2 nm² of one glass, whose sites differ from each other and from other patches'.", "definition": "A binding energy is the energy that takes one electron out of that atom's core shell, with the other electrons relaxed and the nuclei held, as in the main line of an X-ray photoelectron spectrum (XPS). It counts from the clean face's vacuum level, with the substrate's own lines held where they are on the clean face, as spectra are aligned in practice. A measured spectrum counts from the sample's Fermi level, and so lies several eV lower, so it's the distances between the lines here, the substrate's included, that compare with one. A shift is this line less the other, so that a positive one is a higher binding energy. Its initial-state part is the change in the depth of the shell's Kohn–Sham level without a hole, and its final-state part is the rest, which is negative where the hole is better screened. Satellites, multiplets and vibrations are left out.", "method": "Plane-wave PAW DFT in VASP 6.6.1, in r²SCAN, HSE06 and PBEsol, all on that one structure, with a cutoff of 450 eV, real-space projectors, Gaussian smearing of 0.05 eV, the Γ point, and the Coulomb kernel cut off across the vacuum. The PAW files are O, Hf_sv_GW, H, Si_GW and Br_GW. Each energy is the difference of two self-consistent total energies, with and without the hole (ΔSCF). The hole is spherical and has no spin, and the rest of the core is frozen. The runs have no spin. The electron leaves the slab. Our own classical correction turns the thin slab, with a hole in every cell, into a thick solid with one hole. It treats the hole as a charge in a layered dielectric (after Komsa and Pasquarello, Phys. Rev. Lett. 110, 095505, 2013), whose permittivity is the slab's own answer to a field in r²SCAN. With a hole the bands' fillings are held, with few or no empty bands, so VASP's warnings of too few bands and of their order are expected. The energy is minimised until a step gains under 3 meV, or for at most 16 steps (twice, if those still gain over 30), in PBEsol from the ground state's orbitals, and then in each other functional from the last one's. That aims at the state which grows out of the ground state, though where the hole pulls an empty level down, electrons can drift into it. Charges are Bader's, from critic2, and count the hole's own. They're only a rough guide to a shift, since a hole makes its atom's basin swell, and the border between two atoms of one element moves easily. So a species' gain of Bader electrons overstates what the hole draws from the slab, most of all where its atom is bonded to the surface. A bond here is a distance within about 0.4 Å of the sum of two covalent radii.", "scale": "The calculation gives only differences, so each functional is made to match one measured line of each element, which no shift depends on: Si 2p3/2 at 107.1 eV in SiH4 gas (our estimate from the 107.3 eV that Ozaki et al., 2016 give for Si 2p, which we take for the doublet's centre); Br 3d5/2 at 77.36 eV in HBr gas (as given by Beach, 1985); Hf 4f7/2 at 14.2 eV from the Fermi level in hafnium (as given by the X-Ray Data Booklet), with HSE06 made to match r²SCAN on HfCl4 gas instead; O 1s at 539.9 eV in H2O gas (as given by Ozaki et al., 2016). ", "known_errors": "Our lab check was on OH, water and small molecules on oxides, half of them on TiO₂. r²SCAN missed 14 measured shifts between two lines of one element in one sample by 0.30 eV on average, or 11% of their mean size (HSE06 by 0.31 eV and PBEsol by 0.29 eV), and by 1.1 at most, and had the right sign in 14 of the 14 of 0.2 eV or more. It missed 4 distances between lines of unlike elements by 0.34 eV on average, or 0.16% (HSE06 by 0.26 eV and PBEsol by 0.53 eV), and by 0.5 at most. That met our own marks. It had no case like this one, with such a species on this sort of substrate, so these values' errors may be larger. A transition metal's own line in a compound is less sure: r²SCAN missed 6 measured shifts of Ti, Cr, Fe and Co between gases by 0.45 eV on average, or 18% (HSE06 by 0.30 eV). The scale of Hf is set in a metallic crystal, and carries over to other materials less well. On such scales r²SCAN's binding energies of gases were off from measurements by -0.1 to +0.1 eV for Sn, -1.2 to -0.3 eV for Ti, -1.1 to -0.3 eV for Cr, +0.3 to +0.4 eV for Fe and +0.2 to +0.9 eV for Co (at most 0.3%), and no other element was tested. A distance between such a line and another element's has that error too, and shifts between like compounds should be surer. On the molecules by which we chose the PAW files, r²SCAN's shifts differed on average from those of all-electron PySCF, whose whole core relaxes, by 0.18 eV for Si (7%; 6 molecules; 0.11 eV in the final-state part alone), 0.08 eV for Br (3%; 4 molecules; 0.01 eV in the final-state part alone), 0.04 eV for Hf (2%; 3 molecules; 0.25 eV in the final-state part alone) and 0.03 eV for O (2%; 8 molecules; 0.05 eV in the final-state part alone). In tests on a few insulators and semiconductors, a line moved by 0.03 eV on average and 0.16 at most with the holes twice as far apart, at the same coverage (21 holes, in PBEsol); by 0.03 eV on average and 0.10 at most with a thicker slab (9 holes, in PBEsol); by 0.01 eV on average and 0.08 at most with a finer k-mesh (15 holes, in PBEsol); by 0.03 eV on average and 0.13 at most with a cutoff of 600 eV and exact projectors (9 holes, in r²SCAN). Between our thin slabs of one compound, the distance of the substrate's own lines from each other varies by up to about 0.4 eV (0.7 in SrTiO₃). No shift of a surface species from a free molecule was checked against measurements, and such a one also has the error of the face's vacuum level. The lines are for this coverage, and include the field of the species in the other cells. In three PBEsol tests outside metals, a quarter of the coverage moved a line by 0.14 to 0.37 eV, or 14 to 27% of the species' change to the vacuum level. A line also depends on its structure: bonds 0.02 Å shorter moved one molecule's Hf 4f by 0.22 eV.", "substrate": {"about": "Its own lines are of a hole on one atom near the clean slab's middle, which is only 6 Å under its outermost atoms, moved by their initial-state shifts to the mean of that element's atoms there.", "binding_energy_eV": {"Hf 4f7/2": {"r²SCAN": 20.53, "HSE06": 20.5, "PBEsol": 20.19}, "O 1s": {"r²SCAN": 534.35, "HSE06": 534.35, "PBEsol": 534.51}}, "standard_deviation_of_those_atoms'_levels_in_r²SCAN_eV": {"Hf": 0.2, "O": 0.3}, "electronic_permittivity_in_the_slab's_middle_in_r²SCAN": 4.4, "change_of_the_vacuum_level_from_the_clean_face's_in_r²SCAN_eV": 1.1}, "lines": [{"line": "Si 2p3/2", "atom": "Si1", "which_is": "Si in Br3Si, bonded to 3 Br, and to O of the surface", "atoms_like_it_with_itself": 1, "bond_lengths_ang": {"Br": [2.2, 2.21, 2.23], "surface O": [1.58]}, "height_over_the_clean_face's_outermost_heavy_atom_ang": 1.7, "binding_energy_eV": {"r²SCAN": 107.2, "HSE06": 107.31, "PBEsol": 107.03}, "shifts": [{"from": "free SiBr4's Si bonded to 4 Br", "eV": {"r²SCAN": -2.45, "HSE06": -2.43, "PBEsol": -2.45}, "initial-state_part_in_r²SCAN_eV": -1.82, "final-state_part_in_r²SCAN_eV": -0.63}], "in_r²SCAN": {"bader_charge_without_and_with_the_hole_e": [2.79, 1.97], "species'_gain_of_bader_electrons_with_the_hole": 0.29, "correction_for_the_hole's_images_already_included_eV": 3.24}}, {"line": "Br 3d5/2", "atom": "Br2", "which_is": "Br, bonded to Hf of the surface", "atoms_like_it_with_itself": 1, "bond_lengths_ang": {"surface Hf": [2.68]}, "hydrogen_bonds": ["accepted from O, 2.70 Å from the H"], "height_over_the_clean_face's_outermost_heavy_atom_ang": -0.6, "binding_energy_eV": {"r²SCAN": 72.77, "HSE06": 72.79, "PBEsol": 72.82}, "shifts": [{"from": "free SiBr4's Br bonded to Si", "eV": {"r²SCAN": -3.77, "HSE06": -3.76, "PBEsol": -3.7}, "initial-state_part_in_r²SCAN_eV": -2.55, "final-state_part_in_r²SCAN_eV": -1.22}], "in_r²SCAN": {"bader_charge_without_and_with_the_hole_e": [-0.69, 0.07], "species'_gain_of_bader_electrons_with_the_hole": 0.19, "correction_for_the_hole's_images_already_included_eV": 2.82}}, {"line": "Br 3d5/2", "atom": "Br3", "which_is": "Br in Br3Si, bonded to Si", "atoms_like_it_with_itself": 3, "bond_lengths_ang": {"Si": [2.2]}, "height_over_the_clean_face's_outermost_heavy_atom_ang": 2.9, "binding_energy_eV": {"r²SCAN": 74.49, "HSE06": 74.53, "PBEsol": 74.48}, "shifts": [{"from": "free SiBr4's Br bonded to Si", "eV": {"r²SCAN": -2.05, "HSE06": -2.02, "PBEsol": -2.05}, "initial-state_part_in_r²SCAN_eV": -1.33, "final-state_part_in_r²SCAN_eV": -0.72}], "in_r²SCAN": {"bader_charge_without_and_with_the_hole_e": [-0.67, 0.07], "species'_gain_of_bader_electrons_with_the_hole": 0.14, "range_of_the_like_atoms'_initial-state_shifts_from_this_one_eV": [-0.02, 0.15], "correction_for_the_hole's_images_already_included_eV": 3.31}}, {"line": "Hf 4f7/2", "atom": "Hf4", "which_is": "surface Hf bonded to 6 O, and to Br of the species", "atoms_like_it_with_itself": 1, "bond_lengths_ang": {"O": [2.04, 2.07, 2.13, 2.22, 2.23, 2.33], "species Br": [2.68]}, "height_over_the_clean_face's_outermost_heavy_atom_ang": -3.1, "binding_energy_eV": {"r²SCAN": 21.07, "HSE06": 21.08, "PBEsol": 20.68}, "shifts": [{"from": "the substrate's own line", "eV": {"r²SCAN": 0.54, "HSE06": 0.58, "PBEsol": 0.49}, "initial-state_part_in_r²SCAN_eV": 0.57, "final-state_part_in_r²SCAN_eV": -0.03}], "in_r²SCAN": {"bader_charge_without_and_with_the_hole_e": [2.63, 2.72], "correction_for_the_hole's_images_already_included_eV": 2.61}}, {"line": "O 1s", "atom": "O5", "which_is": "surface O bonded to Hf, and to Si of the species", "atoms_like_it_with_itself": 1, "bond_lengths_ang": {"Hf": [2.04], "species Si": [1.58]}, "height_over_the_clean_face's_outermost_heavy_atom_ang": 0.2, "binding_energy_eV": {"r²SCAN": 535.23, "HSE06": 535.21, "PBEsol": 535.31}, "shifts": [{"from": "the substrate's own line", "eV": {"r²SCAN": 0.88, "HSE06": 0.86, "PBEsol": 0.8}, "initial-state_part_in_r²SCAN_eV": 0.17, "final-state_part_in_r²SCAN_eV": 0.71}], "in_r²SCAN": {"bader_charge_without_and_with_the_hole_e": [-1.49, -0.86], "correction_for_the_hole's_images_already_included_eV": 3.06}}, {"line": "O 1s", "atom": "O6", "which_is": "surface O bonded to 2 H and Hf", "atoms_like_it_with_itself": 1, "bond_lengths_ang": {"H": [0.97, 0.99], "Hf": [2.33]}, "hydrogen_bonds": ["donated to O, 1.74 Å from the H"], "height_over_the_clean_face's_outermost_heavy_atom_ang": -3.0, "binding_energy_eV": {"r²SCAN": 537.39, "HSE06": 537.39, "PBEsol": 537.24}, "shifts": [{"from": "the substrate's own line", "eV": {"r²SCAN": 3.04, "HSE06": 3.04, "PBEsol": 2.73}, "initial-state_part_in_r²SCAN_eV": 1.49, "final-state_part_in_r²SCAN_eV": 1.55}], "in_r²SCAN": {"bader_charge_without_and_with_the_hole_e": [-1.34, null], "correction_for_the_hole's_images_already_included_eV": 2.63}}], "agreement_of_the_functionals": {"shifts_whose_sign_they_agree_on": 6, "shifts_whose_sign_they_disagree_on": 0, "their_mean_span": "0.10 eV, or 5% of the shifts' mean size"}, "clean_face's_top_atoms'_binding_energies_in_r²SCAN_eV": ["O bonded to H and 2 Hf, 2.6 Å deep: 535.39", "O bonded to H and 2 Hf, 1.3 Å deep: 536.52", "Hf bonded to 6 O, 3.3 Å deep: 20.79", "O bonded to H and Hf, 1.5 Å deep: 535.20", "Hf bonded to 7 O, 3.3 Å deep: 20.74", "O bonded to 3 Hf, 3.4 Å deep: 534.43", "O bonded to 4 Hf, 3.5 Å deep: 533.94", "O bonded to 4 Hf, 3.2 Å deep: 534.44"], "structure": {"about": "In Å, with z along the outward normal. The atoms with lines are numbered, and the rest of the species and the slab's nearest atoms follow.", "cell_ang": [[11.045, 0.0, 0.0], [-0.301, 10.819, 0.0], [0.0, 0.0, 26.0]], "atoms": ["Si1 0.00 0.00 0.00", "Br2 2.26 2.63 -2.31", "Br3 0.23 1.87 1.13", "Hf4 2.40 1.75 -4.84", "O5 -0.44 0.26 -1.49", "O6 0.47 3.06 -4.70", "Br 1.94 -1.10 0.04", "Br -1.49 -1.27 1.03", "H 0.15 3.03 -3.78", "H -0.33 2.96 -5.27", "Hf -0.83 -0.34 -3.40", "O 1.81 1.90 -6.78", "O 4.45 1.89 -4.67", "O 0.90 0.33 -4.28", "O 2.98 3.82 -5.39", "O 3.26 -0.23 -5.43", "H -1.90 1.94 -2.22", "H 0.81 -0.10 -5.21", "H 0.71 -2.09 -1.89", "O -1.93 1.58 -3.11", "H 1.32 5.09 -2.90", "O -1.92 3.13 -5.97", "O 0.11 -2.16 -2.65", "O -2.66 -1.40 -2.98", "O 1.33 5.90 -3.44", "H -3.32 -0.91 -2.48", "Hf 5.21 0.20 -5.65", "Hf 2.41 3.74 -7.48", "O -0.86 6.00 -5.70", "O 0.77 -0.70 -6.58", "O 1.71 5.50 -6.74", "Hf 5.16 3.65 -5.48"]}, "run_times": ["the ground state of a slab in VASP, in PBEsol and then r²SCAN and then HSE06, with its answer to a field (110 atoms): 3,287 s on 16 vCPUs (Intel Xeon).", "a core hole of a slab in VASP, in PBEsol and then r²SCAN and then HSE06, 6 runs (110 atoms): 1,234 to 2,661 s each on 16 vCPUs (AMD EPYC)."]}